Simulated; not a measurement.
{"fragment": "CH3NCH", "formula": "C2H4N", "face": "D0₂₃-ZrAl₃(110)", "about": "Part of a network of reactions for the thermal atomic layer deposition of ZrAl3 on itself. The slab was cut from the crystal at rev-vdW-DF2's lattice (a = 4.007, c = 17.296 Å), and is 8.6 Å thick, with its lowest 57% of atoms held and Al outermost. In rev-vdW-DF2 it had the lowest surface energy of 26 endings of 5 low-index faces that aren't polar, each in its smallest cell, at chemical potentials midway between those of the film's equilibria with its two neighbouring solids. In rev-vdW-DF2's tests of this slab with Cl, CO and an adatom, a finer k-mesh than the energies' moved an energy of adsorption by up to 0.03 eV (1.9%), a wider cell (where the site was the same) by 0.01 eV (0.7%), and more held layers by 0.05 eV (3.6%), where the percentages are of those energies' mean size. The film is taken to be this form of the crystal, though it may grow in another, or be amorphous.", "method": "Plane-wave PAW DFT. rev-vdW-DF2 made the structures and vibrations, from starts that learned potentials proposed, and r²SCAN+rVV10, optB88-vdW and RPBE are single points on those structures. optB88-vdW is close kin to rev-vdW-DF2, so their agreement shows little, and RPBE has no dispersion, so it binds large fragments too weakly. A star marks what is adsorbed. Each fragment is alone in its cell on a clean face, where a film that grows is crowded and rough. Energies are electronic, with no zero-point energy unless they say so. The slab is Al66Zr18, with its lowest 48 atoms held, in a cell of 1.47 nm² by 25 Å, with a dipole correction. Its k-mesh is 2×2 shifted for structures and 3×3 shifted for energies, which are extrapolated from a Gaussian smearing of 0.2 eV. Each energy had a search for lower electronic states. rev-vdW-DF2's also tested for a magnet, and the other methods have spin only where it found one. Free molecules and solids were relaxed in rev-vdW-DF2 too, in cells and meshes of their own, and each method has one cutoff for them and the slab. Atoms count as bonded within 1.22 times the sum of their covalent radii plus 0.1 Å, and hollows of different stacking aren't told apart. Wavenumbers are with the slab held still, so by the reduced mass the stretch of a bond to one of its atoms is too low, by up to about half where that atom is much the lighter.", "search": "The learned potential PET-MAD relaxed 112 starts, which were made by docking it at random sites. It then tried 64 changes to the lowest. Another learned potential relaxed 144 more starts. DFT relaxed 5 of the proposed structures.", "known_errors": ["Against 9 binding energies of H, O and small molecules on Ru, Rh and Ir, derived from measurements, the mean absolute error was 0.33 eV (29% of the mean size) in rev-vdW-DF2, 0.49 (43%) in r²SCAN+rVV10, 0.33 (29%) in optB88-vdW and 0.29 (25%) in RPBE. In rev-vdW-DF2, all of them were too strong. RPBE's error is mostly that of NH₃ and two alkanes, which it binds too weakly or not at all. In rev-vdW-DF2, 7 differences between them of over 0.2 eV (0.61 on average) were 25% off, and 100% had the right sign. So rev-vdW-DF2 missed our pass mark (0.2 eV and 25%, with differences under 50% off and 85% right in sign). Trends between faces are barely tested. No measured case had a halogen, a precursor or a large ligand, or was on Mo or a compound.", "A random 75 early fragments were searched again, about three times as hard and from another seed. In rev-vdW-DF2 that found a state over 0.1 eV lower (3% of a mean formation energy) in 6 of them, by at most 0.8 eV. The larger ones among them had had about 50 to 65 starts on PET-MAD, where later ones have 112."], "formation_energy_eV": {"reaction": "2 CH4(g) + NH3(g) → CH3NCH* + 3.5 H2(g)", "rev-vdW-DF2": 1.64, "r²SCAN+rVV10": 1.95, "optB88-vdW": 1.52, "RPBE": 2.42, "range": "0.90 eV, 48% of their mean size (0.43 eV without RPBE)", "signs": "agree"}, "in_rev-vdW-DF2": {"bonded": "C to 1 Al; N to 1 Al", "bonds_to_the_slab_Å": {"C1–Al(s)": [2.0], "N3–Al(s)": [1.95]}, "own_bonds_Å": {"C1–H2": 1.11, "C1–N3": 1.31, "N3–C4": 1.46, "C4–H5": 1.1, "C4–H6": 1.1, "C4–H7": 1.1}, "bader_charge_e": -0.99, "bader_charges_e": {"C1": -0.01, "H2": 0.02, "N3": -1.38, "C4": 0.31, "H5": 0.03, "H6": 0.02, "H7": 0.03}, "work_function_eV": {"clean": 4.21, "with_it": 3.76}, "largest_move_of_a_slab_atom_Å": 0.21, "poses_and_their_eV_above_it_on_the_structures_mesh": [["C to 1 Al; N to 1 Al", 0.0], ["C to 1 Al and 1 Zr; N to 1 Al and 1 Zr", 0.08], ["C to 2 Al and 1 Zr; N to 2 Al and 1 Zr", 0.24], ["C to 1 Al and 1 Zr; N to 1 Al and 1 Zr", 0.4]], "structure_Å": "C1 0.00 0.00 1.84; H2 -0.33 -0.35 2.84; N3 0.92 0.93 1.84; C4 1.46 1.48 3.08; H5 1.27 2.57 3.12; H6 1.00 1.00 3.96; H7 2.55 1.33 3.11; Al(s) -0.71 -0.72 0.11; Al(s) 1.50 1.53 0.08"}, "run_times": ["a search for a fragment's poses with the learned potential PET-MAD (91 atoms): 566 s on 16 vCPUs (AMD EPYC).", "relaxations with a learned potential, and not DFT (91 atoms): 21 s on one shared H100.", "rev-vdW-DF2 relaxation of a slab, 6 runs (84 to 91 atoms): 34 to 248 s each on 16 vCPUs (AMD EPYC, Intel Xeon).", "rev-vdW-DF2 single point on a slab, with a search for lower electronic states, 4 runs (84 to 91 atoms): 63 to 272 s each on 16 vCPUs (AMD EPYC, Intel Xeon).", "r²SCAN+rVV10 single point on a slab, with a search for lower electronic states, 2 runs (84 to 91 atoms): 99 to 202 s each on 16 vCPUs (AMD EPYC, Intel Xeon).", "optB88-vdW single point on a slab, with a search for lower electronic states, 2 runs (84 to 91 atoms): 44 to 56 s each on 16 vCPUs (AMD EPYC).", "RPBE single point on a slab, with a search for lower electronic states, 2 runs (84 to 91 atoms): 31 to 41 s each on 16 vCPUs (AMD EPYC, Intel Xeon).", "rev-vdW-DF2 force constants of an adsorbate by finite differences in the DFT code, 2 runs (91 atoms): 276 to 407 s each on 16 vCPUs (AMD EPYC)."]}